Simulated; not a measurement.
{"formula": "NaLi2InCl6", "space_group": "R3", "property": "spin–orbit splittings at the band edges", "method": {"name": "r²SCAN with spin–orbit coupling", "program": "dft", "known_error": "In our tests on 11 semiconductors with no atom heavier than tellurium, r²SCAN's split-off energies were typically 5% under the measured ones (in Carrier and Wei, arXiv:cond-mat/0403409), while its gaps are usually too narrow, and its spin splittings have had only one test against measurement (Sakano et al., arXiv:1205.3005)."}, "notes": ["The bands, and so the gap, were made self-consistent with spin–orbit coupling, with no atom moved.", "Coordinates of k are in the reciprocal axes of the conventional cell.", "The remaining notes are on the crystal's structure and ground state.", "The gap of a halide in r²SCAN is typically 25 to 35% too narrow, by our tests."], "values": {"r²SCAN_gap_without_the_coupling_eV": 4.33, "r²SCAN_gap_with_the_coupling_eV": 4.31, "valence_top_at": "near k = (0.25, −0.11, 0.11)", "conduction_bottom_at": "Γ", "valence_spin_splitting_meV": 22, "conduction_spin_splitting_meV": 0, "conduction_spin_splitting_coefficient_α_eV_Å": "under 0.05"}, "structure": {"cell": {"a": 6.516, "c": 18.01}, "sites": [["Na", "3a", 0, 0, 0], ["Li", "3a", 0, 0, 0.1976], ["Li", "3a", 0, 0, 0.7035], ["In", "3a", 0, 0, 0.5102], ["Cl", "9b", 0.003, 0.3429, 0.7713], ["Cl", "9b", 0.045, 0.6955, 0.2659]], "relaxed_in": "r²SCAN", "starting_structure": "a calculated one from the Alexandria database"}, "ground_state": {"method": "r²SCAN", "program": "dft", "energy_above_hull_meV_per_atom": 10, "magnetic_order": "none"}, "notes_on_the_results": {"notes": ["Without the coupling, neither edge is a threefold level that lies clear of the other bands, so no split-off energy is given.", "Spins at the valence edge: the band's two branches lie 22 meV apart. The edge is a valley away from the k-points at which time reversal makes them meet, so it has no linear coefficient.", "Spins at the conduction edge: the band's two branches lie within 1 meV of each other. Near Γ they have no splitting that is linear in k, or one with a coefficient under 0.05 eV Å. The fit gives about 0.006, which is too small to be resolved here."]}, "run_times": {"this_property": ["r²SCAN+SOC single point with band energies (10 atoms, 50 k-points, with a search for the band edges over many further k-points): 10 s on 16 vCPUs (AMD EPYC)."]}}